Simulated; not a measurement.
{"subject": "Diffusion of Ru along the coincidence interface of Cu(001) with TiN(001)", "series": ["Solutes and the host's own atoms diffusing along the coincidence interface of Cu(001) with TiN(001), in which the moving element changes", "Diffusion of Ru along interfaces of Cu (fcc), in which the liner or cap changes"], "method": "Plane-wave PAW r²SCAN, at a cutoff of 510 eV, with no spin–orbit coupling, zero-point energy, tunnelling or entropy. The periodic cell has 177 sites and one defect, 9.1 Å from its images. Its size is fixed, as are the atoms at its second interface, 15.0 Å away through the Cu and 8.7 Å on the other side. The perfect crystal's cell has 108 sites, and meshes that are about as dense. A learned potential proposed the defect's forms and the hops between them, some of several atoms at once, from 4.5 Å into the Cu, where heights are negative, to 1.0 Å beyond the interface. The guest wasn't tried on the sites of the TiN or inside that, where it may lie lower. An optimiser of ours then relaxed on r²SCAN's forces the forms that might be lowest, and the forms and saddles of the lowest routes, aiming at 0.03 eV/Å, on 5 k-points and with a Gaussian smearing of 0.25 eV. It passed by those of the host's hops that the potential, corrected by the case's DFT results, put about 0.3 eV or more under their route's top. For some lesser hop it found only a path that stays under the route's top, and no saddle. Hops in which atoms pass from site to site in a ring round the cell were left out. Each relaxed hop was traced from end to end, in steps that move no atom by more than about 1 Å, so a short one may have no points but its ends and its top. No frequencies were calculated. Each energy is a single point on 30 k-points, with a search for lower electronic states, extrapolated from a smearing of 0.15 eV. There the program solves a few k-points and interpolates to the rest, and the search's trials take a coarser mesh. The other methods are such single points on r²SCAN's deciding structures, on 30 k-points, scaled to their own volume of Cu: PBEsol (480 eV, lengths × 0.9964) and RPBE (480 eV, lengths × 1.0269). Lengths, charges and moments are r²SCAN's. A route is a chain of hops that carries Ru on without end, at least partly along the named direction, and its migration barrier is its highest point over that defect's lowest form. A guest and its vacancy or extra atom travel together, within about half the cell's width, so routes on which they part are left out. Each activation energy counts from the lowest state in its own cell, so where the interface binds the mover it can have a higher one than the crystal and still carry more. An activation energy adds the cost of forming that defect from the lowest state of Ru in the same cell, with the host's atoms taken from or given to the perfect crystal.", "known_errors": "In random cases without a gap, a second search, twice as hard and on another potential, changed the easiest direction's value by 0.03 eV on average (2% of the mean value), and by over 0.1 eV in 4 of 32, and the other direction's by 0.02 eV on average (1% of the mean value), and by over 0.1 eV in 3 of 32. In tests, mostly of metals' grain boundaries, a new search in a cell of about twice the area changed the easiest direction's value by 0.15 eV on average (8% of the mean value), and by over 0.1 eV in 7 of 12, and the other direction's by 0.13 eV on average (6% of the mean value), and by over 0.1 eV in 3 of 11. One ordered boundary or interface at 0 K isn't a real one, which is more disordered and has many routes.", "lab_check": "This sort missed its lab check, of activation energies along wires' interfaces. Differences between liners or caps were off by 0.39 eV, or 128% of their measured size. Real liners and caps are often amorphous, and ours are crystals.", "clean_interface": {"method": "r²SCAN", "surface_cells_of_wire_and_partner": [13, 9], "angle_between_their_shortest_lattice_vectors_deg": 33.7, "wire_strain_percent": 0, "partner_principal_strains_percent": [1.5, 1.5], "wire_thickness_A": 15.0, "partner_thickness_A": 8.6, "wire_atoms_in_a_full_layer": 13, "wire_atoms_added_at_the_interface": 1, "wires_outer_layers": [{"atoms": 14, "spacing_from_the_partners_first_layer_A": 2.32}], "pairs_across_the_interface": {"Cu-N": {"shortest_A": 1.99, "within_2.44_A": {"pairs_per_nm2": 7.2, "mean_A": 2.01}}, "Cu-Ti": {"shortest_A": 2.67, "within_3.5_A": {"pairs_per_nm2": 45.7, "mean_A": 2.96}}}, "work_of_separation_J_m2": 1.44, "parted_face": "The faces keep the interface's own arrangement or number of atoms, so they aren't both perfect.", "work_of_adhesion_against_a_perfect_face_J_m2": 1.32, "work_of_parting_one_layer_within_the_wire_J_m2": 2.85, "found_by": "learned potentials' searches over translations and the number of the wire's atoms, with the lowest forms relaxed in r²SCAN. The orientation and termination were chosen, and the interface was kept sharp."}, "doubts": ["Some of these results are doubtful; see the notes after them."], "in_the_perfect_crystal": [{"defect": "Ru on a site", "searched": {"PET-MAD": {"starts": 5, "forms": 1}, "r²SCAN": {"forms": 1}}, "forms": [{"form": "A", "Ru": {"neighbours_A": {"Cu": [2.55, 2.55, 2.55, 2.55, 2.55, 2.56, 2.56, 2.56, 2.56, 2.56, 2.56, 2.56]}, "next_atom_beyond_those_A": 3.58, "Voronoi_volume_A3": 11.8, "from_the_nearest_Cu_site_A": 0.0, "Bader_charge_e": -0.25, "moment_muB": -0.0}, "over_the_lowest_form_eV": {"r²SCAN": 0.0}}], "lowest_form_over_the_lowest_state_of_Ru_here_eV": {"r²SCAN": 0.0, "PBEsol": 0.0, "RPBE": 0.0}}, {"defect": "Ru in place of Cu, with one Cu vacancy", "searched": {"PET-MAD": {"starts": 20, "forms": 6, "paths": 9}, "r²SCAN": {"forms": 6, "paths": 1}}, "forms": [{"form": "A", "Ru": {"neighbours_A": {"Cu": [2.54, 2.55, 2.55, 2.55, 2.55, 2.55, 2.56, 2.56, 2.56, 2.56, 2.56, 2.56]}, "next_atom_beyond_those_A": 3.56, "Voronoi_volume_A3": 11.8, "from_the_nearest_Cu_site_A": 0.02, "Bader_charge_e": -0.25, "moment_muB": -0.0}, "emptiest_Cu_site_before_it_was_emptied": {"neighbours_A": {"Cu": [2.53, 2.53, 2.53, 2.53, 2.53, 2.53, 2.53, 2.53, 2.53, 2.53, 2.53, 2.53]}, "next_atom_beyond_those_A": 3.58, "Voronoi_volume_A3": 11.4}, "nearest_atom_to_that_site_now_A": 2.48, "Ru_to_that_A": 4.36, "over_the_lowest_form_eV": {"r²SCAN": 0.0}}, {"form": "B", "Ru": {"neighbours_A": {"Cu": [2.55, 2.55, 2.55, 2.56, 2.56, 2.56, 2.56, 2.56, 2.56, 2.56, 2.56, 2.56]}, "next_atom_beyond_those_A": 3.57, "Voronoi_volume_A3": 11.8, "from_the_nearest_Cu_site_A": 0.01, "Bader_charge_e": -0.26, "moment_muB": -0.0}, "emptiest_Cu_site_before_it_was_emptied": {"neighbours_A": {"Cu": [2.53, 2.53, 2.53, 2.53, 2.53, 2.53, 2.53, 2.53, 2.53, 2.53, 2.53, 2.53]}, "next_atom_beyond_those_A": 3.58, "Voronoi_volume_A3": 11.4}, "nearest_atom_to_that_site_now_A": 2.49, "Ru_to_that_A": 5.65, "over_the_lowest_form_eV": {"r²SCAN": 0.05}}, {"form": "C", "Ru": {"neighbours_A": {"Cu": [2.55, 2.55, 2.55, 2.55, 2.56, 2.56, 2.56, 2.56, 2.56, 2.56, 2.56, 2.58]}, "next_atom_beyond_those_A": 3.57, "Voronoi_volume_A3": 11.8, "from_the_nearest_Cu_site_A": 0.01, "Bader_charge_e": -0.25, "moment_muB": 0.0}, "emptiest_Cu_site_before_it_was_emptied": {"neighbours_A": {"Cu": [2.53, 2.53, 2.53, 2.53, 2.53, 2.53, 2.53, 2.53, 2.53, 2.53, 2.53, 2.53]}, "next_atom_beyond_those_A": 3.58, "Voronoi_volume_A3": 11.4}, "nearest_atom_to_that_site_now_A": 2.46, "Ru_to_that_A": 5.04, "over_the_lowest_form_eV": {"r²SCAN": 0.09}}, {"form": "D", "Ru": {"neighbours_A": {"Cu": [2.52, 2.52, 2.52, 2.52, 2.55, 2.55, 2.57, 2.57, 2.58, 2.58, 2.58]}, "next_atom_beyond_those_A": 3.49, "Voronoi_volume_A3": 12.7, "from_the_nearest_Cu_site_A": 0.06, "Bader_charge_e": -0.23, "moment_muB": -0.0}, "emptiest_Cu_site_before_it_was_emptied": {"neighbours_A": {"Cu": [2.53, 2.53, 2.53, 2.53, 2.53, 2.53, 2.53, 2.53, 2.53, 2.53, 2.53, 2.53]}, "next_atom_beyond_those_A": 3.58, "Voronoi_volume_A3": 11.4}, "nearest_atom_to_that_site_now_A": 2.46, "Ru_to_that_A": 2.46, "over_the_lowest_form_eV": {"r²SCAN": 0.13}}], "lowest_form_over_the_lowest_state_of_Ru_here_eV": {"r²SCAN": 1.13, "PBEsol": 1.23, "RPBE": 0.98}, "main_hops": [{"hop": 1, "between_forms": ["D", "D"], "atoms_that_move_A": [["Ru", 2.4]], "Ru_at_the_top": {"neighbours_A": {"Cu": [2.41, 2.41, 2.41, 2.41, 2.73, 2.73, 2.73, 2.73]}, "next_atom_beyond_those_A": 3.28, "Voronoi_volume_A3": 14.8, "Bader_charge_e": -0.04, "moment_muB": 1.37}, "top_over_its_two_ends_eV": {"r²SCAN": [1.14, 1.14]}, "top_over_the_lowest_form_eV": {"r²SCAN": 1.26}}], "lowest_route_in_any_direction": {"hops_in_a_repeat": 5, "repeat_A": 2.53, "highest_hop": 1, "migration_barrier_eV": {"r²SCAN": 1.26, "PBEsol": 1.33, "RPBE": 1.22}}}, {"defect": "Ru as an interstitial, or on a site beside an interstitial Cu atom", "not_calculated": "The learned potential put this defect's forms, and any routes that it found, over 1 eV above another's."}], "at_the_interface": [{"defect": "Ru on a site", "searched": {"PET-MAD": {"starts": 30, "forms": 14}, "r²SCAN": {"forms": 3}}, "forms": [{"form": "A", "Ru": {"height_A": -0.79, "neighbours_A": {"N": [1.99]}, "next_atom_beyond_those_A": 2.48, "Voronoi_volume_A3": 13.1, "from_the_nearest_Cu_site_A": 0.09, "Bader_charge_e": -0.22, "moment_muB": 0.0}, "over_the_lowest_form_eV": {"r²SCAN": 0.0}}], "lowest_form_over_the_lowest_state_of_Ru_here_eV": {"r²SCAN": 0.0, "PBEsol": 0.0, "RPBE": 0.0}}, {"defect": "Ru in place of Cu, with one Cu vacancy", "searched": {"PET-MAD": {"starts": 292, "forms": 235, "paths": 252}, "r²SCAN": {"forms": 17, "paths": 6, "further_tops_looked_at": 2}}, "forms": [{"form": "A", "Ru": {"height_A": -0.84, "neighbours_A": {"N": [1.98]}, "next_atom_beyond_those_A": 2.49, "Voronoi_volume_A3": 13.4, "from_the_nearest_Cu_site_A": 0.17, "Bader_charge_e": -0.17, "moment_muB": 0.0}, "emptiest_Cu_site_before_it_was_emptied": {"height_A": -1.44, "neighbours_A": {"Cu": [2.35, 2.36, 2.41, 2.51, 2.51, 2.59, 2.61, 2.69, 2.81], "Ti": [2.67]}, "next_atom_beyond_those_A": 3.06, "Voronoi_volume_A3": 12.7}, "nearest_atom_to_that_site_now_A": 1.62, "Ru_to_that_A": 4.95, "host_atoms_well_off_their_sites": 1, "over_the_lowest_form_eV": {"r²SCAN": 0.0}}, {"form": "B", "Ru": {"height_A": -0.86, "neighbours_A": {"N": [2.0]}, "next_atom_beyond_those_A": 2.51, "Voronoi_volume_A3": 14.2, "from_the_nearest_Cu_site_A": 0.24, "Bader_charge_e": -0.2, "moment_muB": 0.0}, "emptiest_Cu_site_before_it_was_emptied": {"height_A": -1.56, "neighbours_A": {"Cu": [2.34, 2.36, 2.4, 2.42, 2.43, 2.45, 2.57, 2.57, 2.81], "Ti": [2.69]}, "next_atom_beyond_those_A": 3.22, "Voronoi_volume_A3": 11.8}, "nearest_atom_to_that_site_now_A": 1.96, "Ru_to_that_A": 2.23, "over_the_lowest_form_eV": {"r²SCAN": 0.04}}, {"form": "C", "Ru": {"height_A": -0.87, "neighbours_A": {"N": [2.02]}, "next_atom_beyond_those_A": 2.49, "Voronoi_volume_A3": 14.0, "from_the_nearest_Cu_site_A": 0.32, "Bader_charge_e": -0.19, "moment_muB": 0.0}, "emptiest_Cu_site_before_it_was_emptied": {"height_A": -1.44, "neighbours_A": {"Cu": [2.35, 2.36, 2.41, 2.51, 2.51, 2.59, 2.61, 2.69, 2.81], "Ti": [2.67]}, "next_atom_beyond_those_A": 3.06, "Voronoi_volume_A3": 12.7}, "nearest_atom_to_that_site_now_A": 1.62, "Ru_to_that_A": 2.27, "host_atoms_well_off_their_sites": 1, "over_the_lowest_form_eV": {"r²SCAN": 0.06}}, {"form": "D", "Ru": {"height_A": -0.72, "neighbours_A": {"N": [1.98]}, "next_atom_beyond_those_A": 2.45, "Voronoi_volume_A3": 13.2, "from_the_nearest_Cu_site_A": 0.24, "Bader_charge_e": -0.3, "moment_muB": 0.0}, "emptiest_Cu_site_before_it_was_emptied": {"height_A": -1.39, "neighbours_A": {"Cu": [2.44, 2.44, 2.45, 2.47, 2.48, 2.48, 2.56, 2.61, 2.87], "Ti": [2.76], "N": [2.86]}, "next_atom_beyond_those_A": 3.27, "Voronoi_volume_A3": 12.6}, "nearest_atom_to_that_site_now_A": 1.51, "Ru_to_that_A": 4.32, "host_atoms_well_off_their_sites": 1, "over_the_lowest_form_eV": {"r²SCAN": 0.47}}, {"form": "E", "Ru": {"height_A": -0.82, "neighbours_A": {"N": [2.05], "Cu": [2.42, 2.59, 2.66, 2.67, 2.68], "Ti": [2.54, 2.79]}, "next_atom_beyond_those_A": 3.01, "Voronoi_volume_A3": 13.5, "from_the_nearest_Cu_site_A": 0.83, "Bader_charge_e": -0.21, "moment_muB": 0.0}, "emptiest_Cu_site_before_it_was_emptied": {"height_A": -0.77, "neighbours_A": {"N": [1.99]}, "next_atom_beyond_those_A": 2.41, "Voronoi_volume_A3": 12.0}, "nearest_atom_to_that_site_now_A": 1.37, "Ru_to_that_A": 2.76, "host_atoms_well_off_their_sites": 2, "over_the_lowest_form_eV": {"r²SCAN": 0.51}}], "lowest_form_over_the_lowest_state_of_Ru_here_eV": {"r²SCAN": 0.26, "PBEsol": 0.23, "RPBE": 0.31}, "main_hops": [{"hop": 1, "between_forms": ["E", "D"], "atoms_that_move_A": [["Ru", 2.55], ["Cu", 2.0], ["Cu", 1.28], ["Cu", 1.04]], "Ru_at_the_top": {"height_A": -0.72, "neighbours_A": {"N": [2.28, 2.48], "Ti": [2.42, 2.54], "Cu": [2.59, 2.62, 2.65, 2.73, 2.76]}, "next_atom_beyond_those_A": 2.97, "Voronoi_volume_A3": 13.5, "Bader_charge_e": -0.18, "moment_muB": 0.0}, "top_over_its_two_ends_eV": {"r²SCAN": [0.72, 0.76]}, "top_over_the_lowest_form_eV": {"r²SCAN": 1.23}}], "lowest_route_along_[110]": {"hops_in_a_repeat": 22, "repeat_A": {"[110]": 5.06, "[-110]": 7.58}, "highest_hop": 1, "migration_barrier_eV": {"r²SCAN": 1.23, "PBEsol": 1.27, "RPBE": 1.17}}, "lowest_route_along_[-110]": {"hops_in_a_repeat": 22, "repeat_A": {"[110]": 5.06, "[-110]": 7.58}, "highest_hop": 1, "migration_barrier_eV": {"r²SCAN": 1.23, "PBEsol": 1.27, "RPBE": 1.17}}}, {"defect": "Ru as an interstitial, or on a site beside an interstitial Cu atom", "searched": {"PET-MAD": {"starts": 253, "forms": 115, "paths": 469}, "r²SCAN": {"forms": 9, "paths": 4, "further_tops_looked_at": 1}}, "forms": [{"form": "A", "Ru": {"height_A": -0.79, "neighbours_A": {"N": [1.98]}, "next_atom_beyond_those_A": 2.49, "Voronoi_volume_A3": 13.1, "from_the_nearest_Cu_site_A": 0.3, "Bader_charge_e": -0.2, "moment_muB": -0.0}, "Cu_atom_farthest_off_a_site": {"height_A": -1.45, "neighbours_A": {"Cu": [2.29, 2.3, 2.33, 2.33, 2.59, 2.59, 2.6, 2.61], "Ti": [2.6]}, "next_atom_beyond_those_A": 3.2, "Voronoi_volume_A3": 12.2, "from_the_nearest_Cu_site_A": 1.27}, "Ru_to_that_A": 4.79, "host_atoms_well_off_their_sites": 3, "over_the_lowest_form_eV": {"r²SCAN": 0.0}}, {"form": "B", "Ru": {"height_A": -0.82, "neighbours_A": {"N": [2.03]}, "next_atom_beyond_those_A": 2.46, "Voronoi_volume_A3": 13.2, "from_the_nearest_Cu_site_A": 0.13, "Bader_charge_e": -0.18, "moment_muB": -0.0}, "Cu_atom_farthest_off_a_site": {"height_A": -1.44, "neighbours_A": {"Cu": [2.29, 2.31, 2.32, 2.33, 2.57, 2.58, 2.7], "Ti": [2.58], "Ru": [2.61]}, "next_atom_beyond_those_A": 3.23, "Voronoi_volume_A3": 12.1, "from_the_nearest_Cu_site_A": 1.27}, "Ru_to_that_A": 2.61, "host_atoms_well_off_their_sites": 3, "over_the_lowest_form_eV": {"r²SCAN": 0.1}}, {"form": "C", "Ru": {"height_A": -0.72, "neighbours_A": {"N": [1.98]}, "next_atom_beyond_those_A": 2.42, "Voronoi_volume_A3": 12.7, "from_the_nearest_Cu_site_A": 1.25, "Bader_charge_e": -0.23, "moment_muB": -0.0}, "Cu_atom_farthest_off_a_site": {"height_A": -1.56, "neighbours_A": {"Cu": [2.2, 2.29, 2.36, 2.38, 2.45, 2.46], "Ru": [2.42]}, "next_atom_beyond_those_A": 2.72, "Voronoi_volume_A3": 11.6, "from_the_nearest_Cu_site_A": 1.28}, "Ru_to_that_A": 2.42, "host_atoms_well_off_their_sites": 5, "over_the_lowest_form_eV": {"r²SCAN": 0.52}}, {"form": "D", "Ru": {"height_A": -1.48, "neighbours_A": {"Ti": [2.24], "Cu": [2.36, 2.43, 2.51, 2.52, 2.53, 2.55, 2.58, 2.8, 2.84]}, "next_atom_beyond_those_A": 3.03, "Voronoi_volume_A3": 12.1, "from_the_nearest_Cu_site_A": 0.54, "Bader_charge_e": -0.54, "moment_muB": -0.0}, "Cu_atom_farthest_off_a_site": {"height_A": -1.47, "neighbours_A": {"Cu": [2.29, 2.29, 2.3, 2.3, 2.52, 2.52, 2.65, 2.7], "Ti": [2.62]}, "next_atom_beyond_those_A": 3.11, "Voronoi_volume_A3": 12.0, "from_the_nearest_Cu_site_A": 1.18}, "Ru_to_that_A": 4.33, "host_atoms_well_off_their_sites": 3, "over_the_lowest_form_eV": {"r²SCAN": 1.4}}], "lowest_form_over_the_lowest_state_of_Ru_here_eV": {"r²SCAN": 0.44, "PBEsol": 0.45, "RPBE": 0.3}, "main_hops": [{"hop": 1, "between_forms": ["C", "D"], "atoms_that_move_A": [["Ru", 2.19], ["Cu", 1.83], ["Cu", 1.41], ["Cu", 1.31], ["Cu", 1.13], ["Cu", 1.0], ["Cu", 0.89], ["Cu", 0.88]], "Ru_at_the_top": {"height_A": -1.33, "neighbours_A": {"Ti": [2.26], "Cu": [2.37, 2.48, 2.5, 2.5, 2.57, 2.58, 2.72, 2.73]}, "next_atom_beyond_those_A": 3.1, "Voronoi_volume_A3": 12.7, "Bader_charge_e": -0.47, "moment_muB": 0.0}, "top_over_its_two_ends_eV": {"r²SCAN": [1.33, 0.45]}, "top_over_the_lowest_form_eV": {"r²SCAN": 1.85}}], "lowest_route_along_[110]": {"hops_in_a_repeat": 13, "repeat_A": {"[110]": 12.64, "[-110]": 2.53}, "highest_hop": 1, "migration_barrier_eV": {"r²SCAN": 1.85, "PBEsol": 2.02, "RPBE": 1.66}}, "lowest_route_along_[-110]": {"hops_in_a_repeat": 13, "repeat_A": {"[110]": 12.64, "[-110]": 2.53}, "highest_hop": 1, "migration_barrier_eV": {"r²SCAN": 1.85, "PBEsol": 2.02, "RPBE": 1.66}}}], "result": {"in the perfect crystal": {"carried_in_r²SCAN_by": "Ru in place of Cu, with one Cu vacancy", "activation_energy_eV": {"r²SCAN": 2.39, "PBEsol": 2.56, "RPBE": 2.2}}, "along [110]": {"carried_in_r²SCAN_by": "Ru in place of Cu, with one Cu vacancy", "activation_energy_eV": {"r²SCAN": 1.49, "PBEsol": 1.5, "RPBE": 1.48}}, "along [-110]": {"carried_in_r²SCAN_by": "Ru in place of Cu, with one Cu vacancy", "activation_energy_eV": {"r²SCAN": 1.49, "PBEsol": 1.5, "RPBE": 1.48}}, "segregation_energy_eV_negative_if_bound": {"r²SCAN": -0.99, "PBEsol": -0.94, "RPBE": -0.89}, "easiest_top_over_the_lowest_state_in_the_perfect_crystal_eV": {"r²SCAN": 0.5, "PBEsol": 0.56, "RPBE": 0.59}, "easiest_direction_less_the_perfect_crystal_eV": {"r²SCAN": -0.91, "PBEsol": -1.06, "RPBE": -0.73}, "agreement": "The methods agree on the sign. In r²SCAN, PBEsol and RPBE the activation energy is lower along the interface. They span 0.33 eV, or 31% of the largest.", "with_the_segregation_energy_counted": {"about": "That difference plus the segregation energy is the change in the activation energy of the flux of Ru, while it's dilute and in equilibrium with the perfect crystal. A strongly bound one soon fills its sites, and then gains less.", "easiest_direction_less_the_perfect_crystal_eV": {"r²SCAN": -1.89, "PBEsol": -2.0, "RPBE": -1.61}, "agreement": "The methods agree on the sign. In r²SCAN, PBEsol and RPBE that flux has a lower activation energy along the interface. They span 0.39 eV, or 19% of the largest."}, "log10_rates": {"about": "The common logarithm of (kT/h) exp(−E/kT), per second, with that activation energy as E. The prefactor is assumed, and entropies and correlation are left out, so it may be off by a few powers of ten.", "at_100_C": {"easiest direction": {"r²SCAN": -7.2, "PBEsol": -7.4, "RPBE": -7.1, "spread": 0.3}, "perfect crystal": {"r²SCAN": -19.4, "PBEsol": -21.7, "RPBE": -16.8, "spread": 4.9}}, "at_400_C": {"easiest direction": {"r²SCAN": 2.0, "PBEsol": 1.9, "RPBE": 2.1, "spread": 0.2}, "perfect crystal": {"r²SCAN": -4.7, "PBEsol": -6.0, "RPBE": -3.3, "spread": 2.7}}}}, "structures": {"of": "Ru in place of Cu, with one Cu vacancy, at the interface, relaxed in r²SCAN", "cell_A": [[-7.5849, 5.0566, 0.0], [-5.0566, -7.5849, 0.0], [3.7924, -2.5283, 23.6599]], "interface_at_z_A": 11.83, "symbols": "Ti N Ti N Ti N Ti N Ti N Ti N Ti N Ti N Ti N Cu Cu Cu Cu Cu Cu Cu Cu Cu Cu Cu Cu Cu Ti N Ti N Ti N Ti N Ti N Ti N Ti N Ti N Ti N Ti N Ti N Ti N Ti N Ti N Ti N Ti N Ti N Ti N Ti N Ti N Ti N Ti N Ti N Ti N Ti N Ti N Ti N Cu Cu Cu Cu Cu Cu Cu Cu Cu Cu Cu Cu Cu Cu Cu Cu Cu Cu Cu Cu Cu Cu Cu Cu Cu Cu Cu Cu Cu Cu Cu Cu Cu Cu Cu Cu Cu Cu Cu Cu Cu Cu Cu Cu Cu Cu Cu Cu Cu Cu Cu Cu Cu Cu Cu Cu Cu Cu Cu Cu Cu Cu Cu Cu Cu Cu Cu Cu Cu Cu Cu Cu Cu Cu Cu Cu Cu Cu Cu Cu Cu Cu Cu Cu Cu Cu Cu Cu Cu Cu Ru", "lowest_form_A": [[10.54, 2.14, 19.23], [12.64, 2.53, 19.19], [7.21, -2.96, 19.23], [9.26, -2.53, 19.24], [8.89, -0.43, 19.23], [10.96, -0.0, 19.24], [13.02, 0.43, 19.23], [10.11, -6.74, 19.23], [9.68, -4.68, 19.23], [11.78, -4.2, 19.31], [11.34, -2.1, 19.23], [13.5, -1.66, 19.32], [8.01, 3.84, 19.24], [10.11, 4.21, 19.23], [4.63, -1.31, 19.24], [6.72, -0.87, 19.32], [6.32, 1.26, 19.27], [8.45, 1.66, 19.31], [6.32, 1.26, 21.86], [13.81, -1.35, 21.41], [8.88, -1.25, 21.75], [8.76, 1.35, 21.41], [8.83, 3.83, 21.75], [11.39, -6.36, 21.75], [11.34, -1.28, 21.75], [11.37, 1.24, 21.68], [6.3, -3.79, 21.67], [6.41, -1.18, 21.41], [13.93, 1.26, 21.67], [8.85, -3.77, 21.68], [11.46, -3.88, 21.41], [4.28, 0.88, 13.0], [6.31, 1.3, 13.01], [5.86, 3.39, 12.99], [8.01, 3.83, 13.0], [2.52, -1.63, 13.06], [4.62, -1.23, 13.01], [6.72, -0.84, 12.96], [8.84, -0.39, 12.97], [8.36, 1.72, 12.93], [10.55, 2.15, 12.98], [10.12, 4.18, 12.98], [7.14, -2.92, 12.94], [9.3, -2.52, 12.93], [11.39, -2.1, 12.92], [10.97, 0.09, 12.92], [13.07, 0.44, 12.97], [12.63, 2.6, 12.98], [9.68, -4.61, 12.98], [6.33, 1.28, 15.1], [8.42, 1.7, 15.03], [8.0, 3.81, 15.07], [10.11, 4.23, 15.02], [4.64, -1.25, 15.07], [6.74, -0.82, 15.04], [8.85, -0.4, 15.0], [10.95, 0.02, 15.0], [10.52, 2.12, 15.07], [12.64, 2.55, 15.01], [7.17, -2.92, 15.06], [9.27, -2.5, 15.01], [11.36, -2.07, 15.06], [5.89, 3.39, 15.04], [13.05, 0.44, 15.06], [2.52, -1.66, 15.06], [9.7, -4.6, 15.07], [4.22, 0.87, 15.04], [8.42, 1.69, 17.19], [10.53, 2.12, 17.19], [10.12, 4.21, 17.15], [7.17, -2.94, 17.18], [6.74, -0.83, 17.19], [8.85, -0.41, 17.16], [10.95, 0.02, 17.16], [13.05, 0.43, 17.18], [12.63, 2.54, 17.15], [9.69, -4.62, 17.18], [9.28, -2.52, 17.15], [11.38, -2.1, 17.18], [13.48, -1.69, 17.18], [8.0, 3.8, 17.2], [10.1, -6.73, 17.15], [4.64, -1.25, 17.2], [11.81, -4.2, 17.18], [6.32, 1.27, 17.23], [7.58, 2.53, 23.45], [15.14, -0.04, 23.44], [10.1, 0.01, 23.45], [10.1, 2.48, 23.41], [5.09, -2.53, 23.45], [12.65, -5.1, 23.45], [12.66, -0.03, 23.41], [12.64, 2.51, 23.44], [7.56, -2.53, 23.41], [7.61, -0.02, 23.44], [10.13, -5.05, 23.41], [10.14, -2.58, 23.45], [12.61, -2.55, 23.44], [5.07, 6.29, 1.58], [7.57, -3.84, 1.58], [7.59, 3.75, 1.57], [2.53, -1.31, 1.56], [2.54, 1.24, 1.58], [10.12, -1.3, 1.58], [10.12, 3.76, 1.57], [5.06, -1.3, 1.57], [5.06, 1.22, 1.58], [5.05, 3.76, 1.59], [7.6, -1.31, 1.59], [7.59, 1.24, 1.58], [10.1, 1.22, 1.59], [6.33, 5.0, 3.37], [1.27, -0.05, 3.37], [8.86, 2.48, 3.38], [8.85, 5.0, 3.37], [3.79, -0.06, 3.37], [3.8, 2.48, 3.38], [11.38, 2.46, 3.38], [6.32, -2.58, 3.38], [6.33, -0.06, 3.38], [6.32, 2.47, 3.38], [8.85, -2.59, 3.38], [8.85, -0.06, 3.39], [11.38, -0.05, 3.39], [2.54, -1.34, 5.17], [2.54, 1.18, 5.18], [10.11, 3.74, 5.17], [5.05, -1.34, 5.17], [5.05, 1.18, 5.16], [5.08, 3.72, 5.18], [7.59, -3.88, 5.17], [7.58, -1.35, 5.18], [7.59, 1.2, 5.19], [7.59, 3.73, 5.18], [10.12, -1.35, 5.18], [10.12, 1.19, 5.19], [12.66, 1.19, 5.18], [3.79, -0.11, 6.99], [3.81, 2.43, 6.97], [6.31, -2.62, 6.98], [6.3, -0.08, 6.96], [6.3, 2.44, 6.98], [6.36, 4.98, 7.01], [8.84, -2.66, 6.97], [8.85, -0.12, 6.94], [8.86, 2.48, 6.96], [8.85, 4.99, 7.02], [11.43, -0.1, 6.96], [11.39, 2.47, 6.97], [8.88, -5.17, 6.99], [5.1, 3.72, 8.85], [7.6, -1.38, 8.76], [7.59, 1.11, 8.7], [7.6, 3.66, 8.74], [2.58, -1.45, 9.14], [10.12, -1.4, 8.7], [10.11, 1.17, 8.62], [10.1, 3.79, 8.93], [5.08, -1.33, 8.76], [12.7, 1.19, 8.75], [7.56, -3.94, 8.78], [10.15, -3.98, 8.76], [6.36, 2.4, 10.5], [13.43, 0.6, 10.99], [8.9, 2.18, 10.39], [4.34, -1.3, 11.05], [4.98, 1.2, 8.84], [11.23, -0.04, 10.32], [11.4, 2.38, 10.55], [6.52, -2.63, 10.73], [6.34, -0.06, 10.43], [9.85, -4.85, 11.01], [8.93, -2.72, 10.34], [11.38, -2.48, 10.8], [7.94, 4.27, 11.04], [8.82, -0.32, 10.98]], "top_of_the_easiest_route_A": [[10.54, 2.14, 19.23], [12.64, 2.53, 19.19], [7.21, -2.96, 19.23], [9.26, -2.53, 19.24], [8.89, -0.43, 19.23], [10.96, -0.0, 19.24], [13.02, 0.43, 19.23], [10.11, -6.74, 19.23], [9.68, -4.68, 19.23], [11.78, -4.2, 19.31], [11.34, -2.1, 19.23], [13.5, -1.66, 19.32], [8.01, 3.84, 19.24], [10.11, 4.21, 19.23], [4.63, -1.31, 19.24], [6.72, -0.87, 19.32], [6.32, 1.26, 19.27], [8.45, 1.66, 19.31], [6.32, 1.26, 21.86], [13.81, -1.35, 21.41], [8.88, -1.25, 21.75], [8.76, 1.35, 21.41], [8.83, 3.83, 21.75], [11.39, -6.36, 21.75], [11.34, -1.28, 21.75], [11.37, 1.24, 21.68], [6.3, -3.79, 21.67], [6.41, -1.18, 21.41], [13.93, 1.26, 21.67], [8.85, -3.77, 21.68], [11.46, -3.88, 21.41], [4.22, 0.82, 13.0], [6.27, 1.26, 12.94], [5.74, 3.45, 12.97], [7.92, 3.78, 12.95], [2.52, -1.7, 12.98], [4.57, -1.27, 13.0], [6.66, -0.86, 13.01], [8.8, -0.42, 12.94], [8.39, 1.63, 13.02], [10.46, 2.12, 12.98], [10.06, 4.22, 13.0], [7.08, -2.94, 12.94], [9.21, -2.54, 12.96], [11.32, -2.13, 12.92], [10.88, 0.03, 12.99], [12.99, 0.42, 13.0], [12.56, 2.5, 12.98], [9.62, -4.65, 12.95], [6.29, 1.28, 15.08], [8.38, 1.68, 15.06], [7.94, 3.78, 15.06], [10.07, 4.21, 15.03], [4.59, -1.27, 15.08], [6.7, -0.84, 15.04], [8.8, -0.43, 15.08], [10.91, -0.0, 15.03], [10.48, 2.11, 15.08], [12.6, 2.53, 15.01], [7.12, -2.95, 15.07], [9.23, -2.54, 15.0], [11.33, -2.12, 15.08], [5.85, 3.37, 15.05], [13.02, 0.42, 15.09], [2.49, -1.69, 15.02], [9.65, -4.64, 15.05], [4.17, 0.84, 15.04], [8.4, 1.68, 17.18], [10.51, 2.11, 17.2], [10.09, 4.22, 17.15], [7.15, -2.95, 17.19], [6.72, -0.84, 17.17], [8.83, -0.42, 17.2], [10.93, -0.0, 17.15], [13.04, 0.42, 17.2], [12.62, 2.53, 17.15], [9.67, -4.64, 17.18], [9.26, -2.53, 17.14], [11.36, -2.11, 17.19], [13.46, -1.69, 17.18], [7.98, 3.79, 17.19], [10.09, -6.75, 17.15], [4.62, -1.26, 17.21], [11.78, -4.21, 17.17], [6.3, 1.26, 17.22], [7.62, 2.55, 23.45], [15.18, -0.02, 23.46], [10.13, 0.03, 23.45], [10.13, 2.51, 23.41], [5.12, -2.5, 23.44], [12.68, -5.08, 23.45], [12.7, -0.01, 23.41], [12.68, 2.53, 23.44], [7.6, -2.52, 23.41], [7.65, 0.01, 23.44], [10.16, -5.03, 23.41], [10.17, -2.56, 23.45], [12.66, -2.52, 23.45], [5.14, 6.33, 1.58], [7.65, -3.8, 1.58], [7.66, 3.79, 1.57], [2.6, -1.27, 1.57], [2.61, 1.27, 1.59], [10.18, -1.26, 1.58], [10.19, 3.8, 1.57], [5.12, -1.26, 1.57], [5.13, 1.25, 1.57], [5.13, 3.81, 1.59], [7.66, -1.27, 1.59], [7.66, 1.28, 1.58], [10.18, 1.26, 1.59], [6.44, 5.06, 3.38], [1.38, 0.01, 3.38], [8.96, 2.54, 3.38], [8.96, 5.06, 3.38], [3.9, -0.0, 3.38], [3.91, 2.53, 3.38], [11.48, 2.53, 3.39], [6.43, -2.52, 3.38], [6.43, 0.01, 3.38], [6.43, 2.53, 3.38], [8.96, -2.53, 3.39], [8.95, 0.01, 3.38], [11.49, 0.01, 3.39], [2.69, -1.26, 5.18], [2.7, 1.27, 5.18], [10.25, 3.81, 5.18], [5.2, -1.25, 5.19], [5.2, 1.26, 5.19], [5.2, 3.78, 5.18], [7.73, -3.78, 5.18], [7.72, -1.25, 5.18], [7.72, 1.28, 5.18], [7.73, 3.79, 5.18], [10.26, -1.26, 5.16], [10.25, 1.27, 5.18], [12.8, 1.27, 5.18], [4.0, 0.0, 7.03], [3.99, 2.53, 7.0], [6.49, -2.51, 6.97], [6.49, 0.04, 7.02], [6.5, 2.52, 7.01], [6.51, 5.03, 6.96], [9.05, -2.5, 6.96], [9.01, 0.02, 6.98], [9.01, 2.55, 6.98], [9.02, 5.06, 7.01], [11.56, -0.02, 6.96], [11.54, 2.54, 6.94], [9.07, -5.04, 6.95], [5.3, 1.36, 8.9], [5.26, 3.78, 8.87], [7.76, -1.21, 8.78], [7.86, 1.32, 8.89], [7.75, 3.77, 8.81], [2.71, -1.25, 8.82], [10.31, -1.25, 8.77], [10.31, 1.27, 8.72], [10.36, 3.77, 8.81], [5.29, -1.32, 8.8], [12.88, 1.25, 8.64], [7.84, -3.76, 8.65], [10.39, -3.8, 8.82], [14.02, 0.16, 10.57], [9.01, -0.1, 10.81], [9.65, 2.4, 10.77], [3.93, -2.66, 10.52], [4.12, -0.1, 10.5], [11.53, 0.09, 10.41], [11.98, 2.53, 10.39], [6.55, -2.57, 10.7], [6.55, 0.07, 10.52], [9.36, -4.89, 10.92], [9.02, -2.53, 10.35], [11.52, -2.44, 10.81], [7.1, 2.71, 11.11]]}, "notes_on_the_results": {"doubts": ["For Ru in place of Cu, with one Cu vacancy, at the interface: its highest hop along [110] moves 4 atoms at once, by 6.9 Å in all, in a cell only 9.1 Å wide, so its barrier may depend on that width.", "For Ru in place of Cu, with one Cu vacancy, at the interface: its highest hop along [-110] moves 4 atoms at once, by 6.9 Å in all, in a cell only 9.1 Å wide, so its barrier may depend on that width.", "For Ru as an interstitial, or on a site beside an interstitial Cu atom, at the interface: its highest hop along [110] moves 8 atoms at once, by 10.6 Å in all, in a cell only 9.1 Å wide, so its barrier may depend on that width.", "For Ru as an interstitial, or on a site beside an interstitial Cu atom, at the interface: its highest hop along [-110] moves 8 atoms at once, by 10.6 Å in all, in a cell only 9.1 Å wide, so its barrier may depend on that width."]}, "run_times": ["search for forms and paths on the learned potential PET-MAD, 22 runs (107 to 178 atoms): 1 to 2,925 s each on 8 vCPUs (AMD EPYC, AMD EPYC 9755, Intel Xeon).", "search for forms and paths on the learned potential PET-MAD, 2 runs (176 to 178 atoms): 5,055 to 7,835 s each on 16 vCPUs (AMD EPYC 9755).", "force constants on the learned potential PET-MAD, from which DFT's optimiser starts, 25 runs (176 to 178 atoms): 62 to 261 s each on 8 vCPUs (AMD EPYC 9755).", "r²SCAN relaxations of forms, paths and saddles in the DFT code, 27 runs (176 to 178 atoms): 20 to 204 s each on one H100.", "r²SCAN single point, with a search for lower electronic states, in the DFT code, 19 runs (107 to 178 atoms): 32 to 70 s each on one H100.", "PBEsol stresses of the perfect crystal, for its lattice, in the DFT code (1 atoms): 4 s on 16 vCPUs (AMD EPYC).", "PBEsol single point, with a search for lower electronic states, in the DFT code, 11 runs (107 to 178 atoms): 23 to 44 s each on one H100.", "RPBE stresses of the perfect crystal, for its lattice, in the DFT code (1 atoms): 5 s on 16 vCPUs (AMD EPYC).", "RPBE single point, with a search for lower electronic states, in the DFT code, 11 runs (107 to 178 atoms): 26 to 60 s each on one H100.", "r²SCAN single point, with a search for lower electronic states, in the DFT code (177 atoms): 82 s on one H200.", "PBEsol single point, with a search for lower electronic states, in the DFT code (177 atoms): 43 s on one H200.", "RPBE single point, with a search for lower electronic states, in the DFT code (177 atoms): 40 s on one H200.", "r²SCAN relaxations of forms, paths and saddles in the DFT code, 7 runs (107 to 108 atoms): 246 to 1,518 s each on 16 vCPUs (AMD EPYC, AMD EPYC 9755, Intel Xeon Platinum 8488C)."]}